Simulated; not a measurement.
{"formula": "Fe3Co", "space_group": "Fm-3m", "property": "surface energy and work function", "of": {"face": "(1 1 1)", "termination": "half a plane of Fe, with Fe at 0.82 Å and Co at 1.64 Å beneath it as cut"}, "method": {"name": "r²SCAN on a slab", "program": "dft", "known_error": "In our r²SCAN tests on four faces of Fe and Ni, work functions were 0.25 to 1.0 eV too low, and Fe's mean surface energy matched measurement; other magnets' are untested."}, "notes": ["The slab was started in the crystal's magnetic order, and no other was tried at the face.", "The surface stress is rough: in our test on one face of a metal, it went from 0.8 to 1.9 N/m with the mesh and the thickness.", "The moments are sizes, for each element's outermost atoms, however deep those lie. Each is within a sphere whose radius is about 0.4 of its atom's shortest bond, so a change in that bond at the face changes the value by that alone.", "The cut leaves half of one plane on each side, and a face that ends in a whole plane can have very different values.", "The cut breaks 50.2 Fe–Fe (2.46 to 2.84 Å) and 35.8 Fe–Co (2.46 to 2.84 Å) bonds per nm², for the two new faces together.", "The slab is bare and stoichiometric. A learned potential (PET-OMat) chose its cut and starting positions, from which r²SCAN relaxed it. A reconstruction may have been missed, and no other thickness was tried.", "The remaining notes are on the crystal's structure and ground state.", "r²SCAN puts the magnetic metals Cr, Fe and Co too low in energy beside many of their compounds, so one that has been made can seem unstable, most of all where that element is among its competing phases.", "r²SCAN can give a metal moments that are too large, or that the real one lacks, and can choose the wrong order."], "caution": "The crystal's structure or ground state is in some doubt; see the notes after the results.", "structure": {"cell": {"a": 5.676}, "sites": [["Fe", "4a", 0, 0, 0], ["Fe", "8c", 0.25, 0.25, 0.25], ["Co", "4b", 0.5, 0.5, 0.5]], "relaxed_in": "r²SCAN", "starting_structure": "an ordered model of a disordered alloy, made by putting other elements into a structure from the Materials Project or the Crystallography Open Database and relaxing it with the learned potential PET-OMat", "slab": {"atoms": 32, "thickness_A": 13.1, "surface_cell": {"a": 4.01, "b": 6.95, "gamma": 90.0}}}, "values": {"surface_energy_J_per_m2": 2.79, "work_function_eV": 3.99, "tensile_surface_stress_averaged_over_directions_N_per_m": 1.7, "outer_atoms_move_out_from_slab_middle_A": {"Fe": -0.16}, "moment_within_spheres_of_topmost_atoms_μB": {"Fe": 3.01, "Co": 1.94}, "their_moment_within_spheres_in_the_crystal_μB": {"Fe": 2.62, "Co": 1.95}}, "ground_state": {"method": "r²SCAN", "program": "dft", "energy_above_hull_meV_per_atom": 17, "magnetic_order": "ferromagnetic"}, "notes_on_the_results": {"notes": ["Another cut of this face gives 2.87 J/m², as the mean of its two sides.", "The remaining notes are on the crystal's structure and ground state.", "Another structure of this formula, one from the Materials Project in space group P4/mmm, lies 11 meV per atom below the crystal."]}, "run_times": {"this_property": ["The learned potential PET-OMat, first guess at the structure, which DFT may not use (4 atoms): 9 s on 4 vCPUs (AMD EPYC).", "The learned potential PET-OMat, screening and relaxations of candidate slabs, 3 runs (at most 96 atoms): from 22 s (1 face) to 72 s (7 faces) on 16 vCPUs, summing to 2.0 min.", "r²SCAN relaxation in a fixed cell, 4 runs (spin-polarised, cell with vacuum): from 20 s (16 atoms, 81 k-points, 4 steps) to 82 s (32 atoms, 54 k-points, 5 steps) on 16 vCPUs (AMD EPYC), summing to 2.8 min.", "r²SCAN single point, 5 runs (spin-polarised): from 21 s (16 atoms, 196 k-points, cell with vacuum) to 92 s (32 atoms, 112 k-points, cell with vacuum) on 16 vCPUs (AMD EPYC), summing to 4.5 min.", "r²SCAN single point, 3 runs (4 atoms, spin-polarised): from 54 s (3,920 k-points) to 1.9 min (4,620 k-points) on 4 vCPUs (AMD EPYC), summing to 3.9 min.", "Together these used 2.8 vCPU-hours.", "These runs were for 4 cuts of its faces together."]}}